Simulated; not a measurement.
{"formula": "MgPaUO6", "space_group": "P-31c", "property": "refractive index and optical absorption", "method": {"name": "r²SCAN by independent particles, moved to HSE06's gap, without excitons, local fields, phonons or spin–orbit coupling", "program": "dft", "known_error": "We have no test on magnets, and in our tests on 54 other crystals with direct gaps over 1.2 eV, it missed the refractive index measured below the gap by 3% on average."}, "notes": ["Spin–orbit coupling, which is left out, splits a partly filled f shell, and may change the gap and this spectrum markedly.", "The onsets share the error of HSE06's gap. We have no test on such magnets, and in our tests on four magnetic dioxides of actinides HSE06 missed the measured gap by 0.3 eV on average.", "Coordinates of k are in the reciprocal axes of the conventional cell.", "The remaining notes are on the crystal's structure and ground state.", "Few compounds of Pa have been made, so a missing competing phase is likelier than usual.", "A partly filled 5f shell has several states in r²SCAN, and a calculation can end in one that is up to 0.1 eV per atom above the lowest, with another gap and another ranking of the magnetic orders.", "The ground state's moments on uranium are the spins alone, without the orbital moments that spin–orbit coupling brings. The real moments on uranium, and their order, may be quite different, or they may vanish.", "r²SCAN puts the filled 5f levels of uranium too high and the empty ones too low, so the real gap may be much wider than r²SCAN's, as it was by 1.5 to 2 eV in our tests of three dioxides.", "With spin–orbit coupling a gap in r²SCAN is usually too narrow, so it needn't be nearer the real one than the gap without.", "r²SCAN can choose the wrong magnetic order, or give one to a crystal that really has none."], "caution": "The crystal's structure or ground state is in some doubt; see the notes after the results.", "structure": {"cell": {"a": 5.405, "c": 9.636}, "sites": [["Mg", "2c", "1/3", "2/3", 0.25], ["Pa", "2b", 0, 0, 0], ["U", "2d", "2/3", "1/3", 0.25], ["O", "12i", 0.0054, 0.3359, 0.1315]], "relaxed_in": "r²SCAN", "starting_structure": "a calculated one from the Alexandria database"}, "values": {"refractive_index_at_long_wavelengths": 2.01, "electronic_permittivity": 4.06, "refractive_index_at_589_nm": 2.05, "refractive_index_at_589_nm_by_polarisation": {"across c": 2.06, "along c": 2.03}, "birefringence_at_long_wavelengths": 0.037, "birefringence_at_589_nm": 0.039, "abbe_number": 38, "onset_of_direct_absorption_at_1_per_μm_eV": 3.79, "onset_above_band_gap_eV": 0.06, "onset_of_direct_absorption_at_10_per_μm_eV": 5.91, "direct_absorption_at_589_nm_per_μm": 0, "efficiency_of_an_ideal_solar_cell_0.5_μm_thick_by_direct_absorption_percent": 0.3}, "ground_state": {"method": "r²SCAN", "program": "dft", "energy_above_hull_meV_per_atom": 38, "magnetic_order": "ferromagnetic", "kind_of_order_is_decided_in_this_method": false}, "notes_on_the_results": {"notes": ["Every transition is moved up by 2.23 eV, which makes the least direct gap 3.77 eV, as in HSE06. The band gap in HSE06 is 3.73 eV, and without phonons nothing is absorbed between the two.", "The transition across r²SCAN's least direct gap, at a point near k = (0.66, −0.32, 0.35), is forbidden or nearly so: its Kane energy 2|p|²/m is under 0.01 eV. The first transition at that point whose mean Kane energy is 1 eV or more lies 2.89 eV higher.", "The polarisations' onsets lie close together: their spread, from where one reaches 1 per μm to where all do, is 0.05 eV.", "Up to 11 eV, the mean ε₂, smoothed by 0.1 eV, has peaks of 0.25 at 4.0 eV, 5.2 at 7.0 eV and 5.2 at 9.3 eV.", "The shift exceeds the gap that it corrects, so the strength of the absorption near the edge is uncertain. Where that absorption is strong, the index is uncertain too, even at long wavelengths. In a magnet one shift for all transitions is crude, and those within an ion's own shell, which colour many such crystals, are missing. With Pa and uranium, spin–orbit coupling could lower the edge by anything from almost nothing to about 1.2 eV, and no value from this spectrum is corrected for that. If p, d or f levels of Pa and uranium form a band edge, spin–orbit coupling mixes them, which can brighten a weak or forbidden transition, though not one that parity forbids. r²SCAN misplaces the f levels of Pa and uranium, so the transitions from or to them are unreliable.", "The remaining notes are on the crystal's structure and ground state.", "The magnetic order is undecided, since the lowest states are too close to rank with confidence."]}, "run_times": {"this_property": ["HSE06 single point with band energies, 2 runs (18 atoms, 48 k-points, bands at 4 k-points, spin-polarised): 3.9 to 4.0 min each on 16 vCPUs (Intel Xeon).", "PBEsol+U single point, 2 runs (18 atoms, 12 k-points, spin-polarised): 8 to 17 s each on 4 vCPUs.", "PBEsol+U search for the lowest filling of the orbitals (18 atoms, 12 k-points, spin-polarised, light settings): 52 s on 4 vCPUs (AMD EPYC).", "r²SCAN single point with independent-particle optics, 2 runs (18 atoms, 196 k-points, spin-polarised): 19 s (1 k-point for the optics, 74 empty bands) and 4.1 min (102 empty bands, k·p interpolation between the k-points) on 16 vCPUs (AMD EPYC).", "Together these used 3.4 vCPU-hours."]}}